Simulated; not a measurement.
{"formula": "Ba2Pd4InGe", "space_group": "P-3m1", "property": "relaxed structure and formation energy", "method": {"name": "r²SCAN", "program": "dft", "known_error": "On alloys and other crystals with few anions or none in our tests, it missed measured formation enthalpies by 0.05 eV per atom and volumes by 1.5% on average. Its competing phases and elements may have used any of our builds. Put on one zero, their energies agreed within 0.13 meV per atom in nine of ten, but about one magnetic run in fifty ended in another state."}, "notes": ["A learned potential took the relaxation's first steps, and DFT finished it. No distortion of lower symmetry was looked for, except any that an order of spins or orbitals brings, so the crystal may be unstable against one.", "The hull is built from a list of measured and predicted phases of these elements, in the same method. Most of those were relaxed by a learned potential and then loosely by DFT, which in a few left the potential's cell as it was.", "In our tests the cohesive energies of 22 transition metals missed by 0.4 eV per atom on average, and a compound carries its elements' errors in proportion.", "The states at the Fermi level are averaged over about 0.1 eV.", "A label such as Pd1 counts that element's sites, in the structure's order.", "Our list of phases has no other structure of this formula, so none was compared."], "structure": {"cell": {"a": 4.528, "c": 11.186}, "sites": [["Ba", "2d", "1/3", "2/3", 0.255], ["Pd", "2d", "1/3", "2/3", 0.5396], ["Pd", "2d", "1/3", "2/3", 0.9515], ["In", "1a", 0, 0, 0], ["Ge", "1b", 0, 0, 0.5]], "relaxed_in": "r²SCAN", "before_relaxation": {"source": "a calculated one from the Open Quantum Materials Database", "space_group": "P-3m1", "cell": {"a": 4.588, "c": 11.226}, "sites": [["Ba", "2d", "1/3", "2/3", 0.2542], ["Pd", "2d", "1/3", "2/3", 0.5411], ["Pd", "2d", "1/3", "2/3", 0.9523], ["In", "1a", 0, 0, 0], ["Ge", "1b", 0, 0, 0.5]]}}, "values": {"formation_energy_eV_per_atom": -0.661, "energy_above_hull_meV_per_atom": 63, "cohesive_energy_eV_per_atom": 4.01, "band_gap_eV": 0.0, "states_at_fermi_level_per_eV_per_atom": 0.51, "unenhanced_sommerfeld_coefficient_mJ_per_K2_per_mol_of_atoms": 1.21, "density_g_per_cm3": 7.42, "volume_Å3_per_atom": 24.82, "magnetic_order": "none", "dimensions_of_bonding": 3, "is_polar": false, "nearest_neighbours_Å": {"Pd–Ge": 2.65, "Pd–In": 2.67, "Ba–Pd": 3.18}, "neighbours": {"Ba": "8 Pd at 3.18 to 3.49 Å, 3 Ge at 3.79 Å and 3 In at 3.87 Å", "Pd1": "3 Ge at 2.65 Å, 3 Pd at 2.76 Å and 4 Ba (1 at 3.18 and 3 at 3.48 Å)", "Pd2": "3 In at 2.67 Å, 3 Pd at 2.83 Å and 4 Ba (1 at 3.39 and 3 at 3.49 Å)", "In": "6 Pd at 2.67 Å and 6 Ba at 3.87 Å [icosahedron]", "Ge": "6 Pd at 2.65 Å and 6 Ba at 3.79 Å [icosahedron]"}, "lowest_mixture_of_other_formulas": [{"formula": "BaPd3In2", "space_group": "P6mm", "share_of_atoms": 0.375, "formation_energy_eV_per_atom": -0.707, "structure_is_from": "our own calculations"}, {"formula": "BaPdGe", "space_group": "P2_13", "share_of_atoms": 0.281, "formation_energy_eV_per_atom": -0.822, "structure_is_by_analogy": true}, {"formula": "BaPd2", "space_group": "Fd-3m", "share_of_atoms": 0.188, "formation_energy_eV_per_atom": -0.648, "structure_is_from": "the Materials Project"}, {"formula": "BaPd3Ge", "space_group": "I4_1md", "share_of_atoms": 0.156, "formation_energy_eV_per_atom": -0.681, "structure_is_by_analogy": true}], "energy_above_that_mixture_meV_per_atom": 63}, "notes_on_the_results": {"notes": ["The formation energy is relative to bcc Ba, fcc Pd (ferromagnetic in r²SCAN, unlike the real metal; the moments lower that metal by about 10 meV per Pd atom), tetragonal In and diamond Ge.", "No lower state came from starting with parallel or opposed spins."]}, "run_times": {"relaxation_and_ground_state": ["The learned potential PET-MAD, first guess at the structure, which DFT may not use (8 atoms): 10 s on 4 vCPUs (Intel Xeon).", "r²SCAN single point, 8 runs (8 atoms): from 5 s (256 k-points, light settings) to 29 s (243 k-points, spin-polarised, light settings) on 4 vCPUs (AMD EPYC), summing to 2.2 min.", "r²SCAN single point, 3 runs (16 atoms, 128 k-points, spin-polarised, light settings): 11 to 24 s each on 16 vCPUs (AMD EPYC), summing to 57 s.", "r²SCAN relaxation (8 atoms, 243 k-points, 5 steps): 9 s on 16 vCPUs (AMD EPYC).", "r²SCAN single point with band energies (8 atoms, 243 k-points, bands at 139 k-points): 9 s on 16 vCPUs (AMD EPYC).", "Together these used 29 vCPU-minutes."]}}